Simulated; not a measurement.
{"formula": "Sc2O3", "space_group": "Ia-3", "property": "an insulator's quasiparticle gap, as photoemission measures it", "method": {"name": "G₀W₀, starting from the crystal as relaxed in r²SCAN", "program": "dft", "settings": {"start": "r²SCAN"}, "as_run": ["G₀W₀ from r²SCAN, by the DFT code, on the structure that r²SCAN relaxed in the DFT code, with the screening's full dependence on frequency and without spin–orbit coupling or phonons."], "by_quantity": ["band gap, least direct gap: G₀W₀ from r²SCAN"], "in_general": "One step of many-body perturbation theory corrects a starting functional's band edges for screened exchange and correlation. Excitons, phonons and spin–orbit coupling, which usually lower absorption edges, are left out. Started from r²SCAN it averaged 0.1 eV above 24 simple solids' measured gaps, and started from HSE06 0.3, scattering by 0.2. From r²SCAN, shallow filled d levels left gaps too narrow, by 1.4 eV in CuCl and 0.5 in ZnO, probably partly because our basis is incomplete. The DFT code calculates the quasiparticle levels. Our own scripts extrapolate them in plane waves and k-points, interpolate the corrections onto the crystal's denser bands, and for heavy atoms may estimate spin–orbit coupling from its effect in r²SCAN."}, "notes": ["G₀W₀ from r²SCAN, by the DFT code, on the structure that r²SCAN relaxed in the DFT code, with the screening's full dependence on frequency and without spin–orbit coupling or phonons."], "values": {"band_gap_by_G₀W₀_from_r²SCAN_in_eV": 6.51, "least_direct_gap_by_G₀W₀_from_r²SCAN_in_eV": 6.51, "excess_of_the_least_direct_gap_over_the_band_gap_by_G₀W₀_from_r²SCAN_in_eV": 0}, "structure": {"cell": {"a": 9.836}, "sites": [["Sc", "8a", 0, 0, 0], ["Sc", "24d", 0.2859, 0, 0.25], ["O", "48e", 0.0955, 0.1415, 0.6311]], "relaxed_in": "r²SCAN", "starting_structure": "a measured one from the Crystallography Open Database"}, "notes_on_the_results": {"notes": ["Band gap by G₀W₀: 6.51 eV, direct, at Γ. Other k-points, in another valley or along a flat band, lie so near an edge in energy that whether the gap is direct is too close to tell. Taken at face value, the valence band is 0.01 eV lower at a point near k = (0.4, 0, 0) than at Γ. Here k is in the reciprocal axes of the conventional cell.", "In r²SCAN, G₀W₀'s two edge states lie 4.44 eV apart. With bare exact exchange in place of r²SCAN's exchange and correlation they would lie 16.1 eV apart, so screening takes back 9.6 eV. The quasiparticles' weights Z are 0.77 at the top and 0.80 at the bottom.", "Convergence: 16 k-points, with the screening and the empty bands cut off at 100 eV, give an unconverged 6.21 eV. Extrapolating the mesh, from 8 and 16 points, changes that by 0.00 eV. Extrapolating the basis, by runs with harder PAW files and cutoffs of up to 260 eV on a coarser mesh, and by a remainder that is fitted to higher cutoffs in small cells, changes it by +0.30 eV. The numerical error is about ±0.08 eV, mostly from the basis."], "on_the_method": {"caveats": ["The numerical error is about ±0.08 eV, mostly from the basis."], "uncertainty_of_the_calculation": {"band gap": "0.08 eV"}}}, "run_times": {"this_calculation": ["G₀W₀@r²SCAN quasiparticle energies with their ground state, 3 runs (40 atoms): from 3.5 min (1 k-point, 2,450 bands, 165 eV screening cutoff) to 14 min (16 k-points, 1,240 bands, 100 eV screening cutoff) on 16 vCPUs, summing to 29 min.", "G₀W₀@r²SCAN quasiparticle energies with their ground state, 2 runs (40 atoms, 1 k-point): 1.7 min (1,240 bands, 100 eV screening cutoff) and 3.6 min (1,322 bands, 105 eV screening cutoff) on 4 vCPUs (AMD EPYC).", "G₀W₀@r²SCAN quasiparticle energies with their ground state (40 atoms, 1 k-point, 4,689 bands, 260 eV screening cutoff): 7.9 min on 60 vCPUs (AMD EPYC).", "r²SCAN single point with band energies (40 atoms, 3×3×3 k-mesh, bands at 1 k-point): 9 s on 4 vCPUs (AMD EPYC).", "Together these used 16 vCPU-hours."]}}